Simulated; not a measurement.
{"formula": "Rb5H4Cl", "space_group": "Immm", "property": "refractive index and optical absorption", "method": {"name": "r²SCAN+rVV10 by independent particles, moved to HSE06's gap, without excitons, local fields, phonons or spin–orbit coupling", "program": "dft", "known_error": "In our tests on 54 crystals with direct gaps over 1.2 eV, it missed the refractive index measured below the gap by 3% on average, while Abbe numbers were about a quarter too high, and absorption near the edge was often only half the measured."}, "notes": ["The onsets rest on HSE06's gap, which is too narrow in such halides, and leave out excitons, which lower a real edge and so take back part of that error. In our tests on five, that gap lay from 1.5 eV under the measured edge of absorption to 0.3 above it.", "Coordinates of k are in the reciprocal axes of the conventional cell.", "The remaining notes are on the crystal's structure and ground state.", "The gap in r²SCAN+rVV10 is typically 20 to 30% too narrow, by our tests."], "structure": {"cell": {"a": 4.288, "b": 6.205, "c": 21.562}, "sites": [["Rb", "2a", 0, 0, 0], ["Rb", "4i", 0, 0, 0.1986], ["Rb", "4i", 0, 0, 0.3886], ["H", "4j", 0.5, 0, 0.1028], ["H", "4j", 0.5, 0, 0.2952], ["Cl", "2d", 0.5, 0, 0.5]], "relaxed_in": "r²SCAN+rVV10", "starting_structure": "a calculated one from the Alexandria database"}, "values": {"refractive_index_at_long_wavelengths": 1.59, "electronic_permittivity": 2.54, "refractive_index_at_589_nm": 1.63, "refractive_index_at_589_nm_by_polarisation": {"along a": 1.63, "along b": 1.64, "along c": 1.63}, "birefringence_at_long_wavelengths": 0.008, "birefringence_at_589_nm": 0.01, "abbe_number": 20, "onset_of_direct_absorption_at_1_per_μm_eV": 4.24, "onset_above_band_gap_eV": 0.05, "onset_of_direct_absorption_at_10_per_μm_eV": 4.47, "direct_absorption_at_589_nm_per_μm": 0, "efficiency_of_an_ideal_solar_cell_0.5_μm_thick_by_direct_absorption_percent": 0.0}, "ground_state": {"method": "r²SCAN+rVV10", "program": "dft", "energy_above_hull_meV_per_atom": 14, "magnetic_order": "none"}, "notes_on_the_results": {"notes": ["Every transition is moved up by 0.66 eV, which makes the least direct gap 4.24 eV, as in HSE06. The band gap in HSE06 is 4.19 eV, and without phonons nothing is absorbed between the two.", "The transition across r²SCAN+rVV10's least direct gap, at the zone-boundary point k = (0.5, 0.5, 0.5), is allowed: its Kane energy 2|p|²/m is 1.16 eV, as a mean over polarisations (3.5 along a, 0.00 along b and 0.00 along c). Another strong transition lies only 0.12 eV higher, and isn't counted.", "The polarisations' onsets lie close together: their spread, from where one reaches 1 per μm to where all do, is 0.02 eV.", "Up to 11 eV, the mean ε₂, smoothed by 0.1 eV, has peaks of 2.3 at 5.9 eV and 2.4 at 8.3 eV."]}, "run_times": {"this_property": ["HSE06 single point with band energies (10 atoms, 25 k-points, bands at 8 k-points): 10 s on 16 vCPUs (Intel Xeon).", "r²SCAN+rVV10 single point with independent-particle optics (10 atoms, 64 k-points, 80 bands, k·p interpolation between the k-points): 54 s on 4 vCPUs (Intel Xeon).", "r²SCAN+rVV10 single point with independent-particle optics (10 atoms, 64 k-points, 1 k-point for the optics, 26 empty bands): 35 s on 4 vCPUs (Intel Xeon).", "Together these used 8.6 vCPU-minutes."]}}